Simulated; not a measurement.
{"compound": "Pt(C12H27O4Si)(cod)(Me)", "formula": "C21H42O4PtSi", "g_per_mol": 581.7, "ligands_with_charges_guessed_from_their_bond_lengths": {"C12H27O4Si": "CC(C)(C)O[Si]([O-])(OC(C)(C)C)OC(C)(C)C, bound by 1 O", "cod": "C1CC=CCCC=C1, bound by 4 C", "Me": "[CH3-], bound by 1 C"}, "crystal": "The start is a measured structure (at 150 K, Laurent et al., 2013, doi:10.1039/c2dt31639k; COD 7022099). As it's used here, it's in P2_1/c and is made of molecules, with 4 C21H42O4PtSi in a primitive cell.", "method": "Plane-wave PAW DFT in VASP 6.6.1, at 520 eV, without spin–orbit coupling. rev-vdW-DF2 relaxed the crystal, with its cell and in its starting symmetry unless a mode at Γ proved clearly unstable, and the free molecule. r²SCAN-D4, r²SCAN+rVV10 and, in all but the dearest crystals, PBE0-D4 are single points on those structures. The compound is taken to stay this crystal and to evaporate whole: melting, other crystal forms, the loss of a ligand and decomposition weren't calculated, so a value doesn't show that it can be sublimed. Each molecule is in a cube that keeps it over 9 Å from its images, with a dipole correction. The crystal's k-mesh is 2×2×1 for its energies, in a primitive cell of 8.5×9.4×30.2 Å, and repeats over at least 10.5 Å for its relaxation. PBE0's exact exchange is cut off at 7 Å in both phases. No larger or smaller molecule was tried in the vapour. Its vibrations weren't calculated, so it has no vapour pressure, and the crystal's stability is untested.", "known_errors": ["In a check against measurements, rev-vdW-DF2 met our marks for enthalpies and temperatures, but missed our mark for changes between like compounds. They're mostly halides, carbonyls, cyclopentadienyls and β-diketonates, with no amide or alkoxide. Some vibrations, single points and gases' shapes were redone after its first scores.", "On 69 measured crystals the enthalpy's mean error was 13% in rev-vdW-DF2, 13% in r²SCAN-D4, 19% in r²SCAN+rVV10 and 11% in PBE0-D4, with biases of +8%, +3%, +17% and +3%. Part of that is the measurements', as two of one compound differ by 13% on average, in the 39 that have several. In rev-vdW-DF2 the change between 92 like pairs was off by 14 kJ/mol (81% of its mean size), with the right sign in 40 of the 53 changes of 10 kJ/mol or more.", "On 29, the kelvins at which a measured pressure is reached were off by 8%, 12%, 8% and 12%, in that order of methods, and the pressures by a mean 1.0, 1.6, 1.0 and 1.7 powers of ten. For the 16 metal-organics, hypothetical packings included, log10 of the calculated pressure over the measured one averaged +1.2, +1.9, +0.1 and +2.4, and 9 M(acac)3's entropies of sublimation were 12 to 20% too high, which r²SCAN+rVV10's high enthalpies offset.", "Hypothetical packings were off by 24% in 25 enthalpies and 15% in 6 temperatures, in rev-vdW-DF2. The worst temperature, ZrBr4's, was off by -44%.", "A second DFT program, our DFT code, repeated 44 early crystals' static energies on the same structures. It differed by a mean 1.5% in r²SCAN+rVV10, but was always lower in rev-vdW-DF2: by 4 to 7% for compounds with carbon, and by up to 18% for halides.", "In small crystals, 680 eV (six tested) or finer grids (five) moved the static energies by 0.6% at most. Another 3 Å on the least vacuum and the mesh's least repeat (eleven) moved them by up to 0.3%, or 2% in SbI3. A larger cell for the vibrations moved six crystals' entropies by up to 1.6%, and their lowest optical modes by up to 7%, but in 39 whose first cell had forces of over 0.04 eV/Å it moved the entropy by up to 6%, and in 17 of those a low mode by 10 to 58%. ", "For a random 30 early molecules of over 35 atoms, a longer search of the gas's shapes, from another seed, gained at most 0.6 kJ/mol (0.3% of the static energy). "], "spin": {"net_unpaired_electrons": "0", "about": "No other spin of the crystal's own molecule was calculated."}, "sublimation": [{"change": "Pt(C12H27O4Si)(cod)(Me), crystal → Pt(C12H27O4Si)(cod)(Me), gas", "static_energy_kJ_per_mol": {"rev-vdW-DF2": 139.0, "r²SCAN-D4": 122.0, "r²SCAN+rVV10": 141.8, "PBE0-D4": 118.1, "range": "23.7 kJ/mol, 18% of their mean size"}, "enthalpy_at_298_K_kJ_per_mol_guessed_as_2RT_less": {"rev-vdW-DF2": 134.0, "r²SCAN-D4": 117.0, "r²SCAN+rVV10": 136.8, "PBE0-D4": 113.2, "range": "23.6 kJ/mol, 19% of their mean size"}}], "parts_of_the_first_static_energy_kJ_per_mol": {"parting_the_rigid_molecules_in_rev-vdW-DF2": 152.4, "their_relaxing_in_the_gas_in_rev-vdW-DF2": -13.4, "the_D4_term_of_r²SCAN-D4": 88.4, "the_D4_term_of_PBE0-D4": 137.5}, "in_rev-vdW-DF2": {"mean_bonds_Å": {"measured": {"Pt–O": 1.987, "Pt–C": 2.159}, "relaxed_crystal": {"Pt–O": 2.007, "Pt–C": 2.173}, "gas": {"Pt–O": 2.007, "Pt–C": 2.175}}, "crystal": {"density_g_per_cm3": 1.599, "short_contacts_between_molecules_Å": {"C···H": 2.68, "H···H": 2.21, "C···C": 3.47, "Pt···C": 3.79}, "space_group": "P2_1/c", "hall_symbol": "-P 2ybc", "cell_Å_and_degrees": [9.422, 8.529, 30.766, 90.0, 102.159, 90.0], "fractional_sites": "Pt 0.8851 0.8930 0.0677; Si 0.1719 0.7274 0.1376; O 0.2802 0.7979 0.1829; O 0.2649 0.6559 0.1021; O 0.0869 0.5789 0.1554; O 0.0719 0.8674 0.1125; C 0.4152 0.9897 0.1485; C 0.2503 0.0732 0.1986; C 0.4792 0.9237 0.2299; C 0.4565 0.5470 0.0725; C 0.2552 0.3776 0.0890; C 0.4424 0.4909 0.1517; C 0.1121 0.5667 0.2356; C 0.9101 0.7239 0.1884; C 0.9108 0.4305 0.1824; C 0.7899 0.0948 0.9869; C 0.6018 0.0750 0.0607; C 0.8416 0.2245 0.0216; C 0.7056 0.1358 0.1030; C 0.3555 0.9465 0.1894; C 0.3547 0.5174 0.1044; C 0.0054 0.5774 0.1907; C 0.8706 0.6559 0.0543; C 0.7437 0.9451 0.0061; C 0.6622 0.9341 0.0399; C 0.9247 0.1593 0.0653; C 0.8642 0.1240 0.1014; H 0.4745 0.1017 0.1542; H 0.4901 0.8981 0.1416; H 0.3258 0.0022 0.1192; H 0.3061 0.1869 0.2056; H 0.2056 0.0399 0.2277; H 0.1603 0.0861 0.1696; H 0.5397 0.0337 0.2389; H 0.4351 0.8849 0.2585; H 0.5551 0.8333 0.2230; H 0.5287 0.6470 0.0842; H 0.3932 0.5731 0.0389; H 0.5249 0.4434 0.0705; H 0.3190 0.2695 0.0885; H 0.1803 0.3608 0.1117; H 0.1906 0.3998 0.0553; H 0.5133 0.3875 0.1526; H 0.3697 0.4710 0.1748; H 0.5113 0.5933 0.1634; H 0.0529 0.5607 0.2629; H 0.1843 0.6694 0.2406; H 0.1791 0.4604 0.2368; H 0.8457 0.7188 0.2144; H 0.9769 0.8309 0.1936; H 0.8352 0.7329 0.1557; H 0.8452 0.4177 0.2080; H 0.9795 0.3256 0.1833; H 0.8372 0.4373 0.1495; H 0.8799 0.0662 0.9703; H 0.7026 0.1399 0.9599; H 0.4986 0.0408 0.0695; H 0.5747 0.1689 0.0358; H 0.7497 0.2957 0.0274; H 0.9124 0.3057 0.0081; H 0.6897 0.0664 0.1318; H 0.6776 0.2582 0.1098; H 0.9708 0.6165 0.0444; H 0.8637 0.5929 0.0851; H 0.7757 0.6257 0.0279; H 0.7406 0.8427 0.9844; H 0.6040 0.8236 0.0416; H 0.0433 0.1636 0.0712; H 0.9386 0.1062 0.1335"}, "gas": {"Pt(C12H27O4Si)(cod)(Me)": {"search": "The learned potential OrbMol-v2 relaxed 40 shaken starts, with any groups turned, and no other isomer tried. DFT relaxed the shape that it has in the crystal's start, and the potential's lowest. The second ended lower, by 7.1 kJ/mol.", "ligand_atoms_at_bonding_distance": "Pt has 5 C and 1 O", "dipole_D": 4.0, "structure_Å": "Pt 0.361 1.484 -0.585; Si -0.783 -1.231 0.914; O -2.174 -1.638 1.702; O 0.572 -1.656 1.758; O -0.739 -2.159 -0.454; O -0.736 0.366 0.669; C -1.867 -0.318 3.746; C -3.719 0.179 2.111; C -3.751 -1.958 3.444; C 1.978 -2.736 3.331; C 1.958 -3.453 0.918; C -0.013 -3.956 2.402; C -2.512 -1.057 -1.749; C -0.974 -2.784 -2.729; C -2.693 -3.464 -1.018; C 1.567 1.237 -3.312; C 3.155 2.697 -0.992; C 2.427 0.188 -2.572; C 3.324 1.601 0.083; C -2.867 -0.918 2.754; C 1.108 -2.961 2.094; C -1.745 -2.355 -1.480; C -1.242 2.769 -0.523; C 1.006 2.317 -2.413; C 1.696 2.954 -1.347; C 1.898 -0.132 -1.189; C 2.319 0.479 -0.019; H -2.402 0.186 4.567; H -1.230 -1.106 4.177; H -1.221 0.420 3.247; H -4.432 -0.266 1.398; H -3.074 0.888 1.572; H -4.292 0.726 2.878; H -4.435 -2.417 2.714; H -3.132 -2.754 3.886; H -4.349 -1.493 4.242; H 1.365 -2.357 4.163; H 2.762 -1.995 3.113; H 2.459 -3.675 3.647; H 2.427 -4.421 1.159; H 1.332 -3.574 0.022; H 2.755 -2.727 0.696; H -0.656 -4.111 1.522; H -0.642 -3.591 3.227; H 0.417 -4.928 2.692; H -3.240 -1.210 -2.561; H -1.818 -0.253 -2.043; H -3.057 -0.728 -0.851; H -0.380 -3.687 -2.517; H -1.663 -3.004 -3.559; H -0.289 -1.983 -3.048; H -2.127 -4.390 -0.829; H -3.453 -3.672 -1.788; H -3.197 -3.167 -0.087; H 0.710 0.728 -3.785; H 2.145 1.696 -4.138; H 3.597 3.633 -0.616; H 3.718 2.442 -1.903; H 3.473 0.523 -2.505; H 2.440 -0.739 -3.167; H 3.209 2.058 1.079; H 4.353 1.193 0.052; H -2.103 2.266 -0.993; H -1.478 2.939 0.538; H -1.055 3.730 -1.026; H 0.163 2.864 -2.851; H 1.308 3.930 -1.036; H 1.311 -1.052 -1.092; H 2.054 -0.021 0.920"}}}, "run_times": ["r²SCAN single point on a molecule, to choose its spin, in VASP (69 atoms): 43 s on 32 vCPUs (AMD EPYC).", "rev-vdW-DF2 relaxation of a crystal and its cell in VASP (276 atoms): 2,715 s on 32 vCPUs (Intel Xeon).", "single points on a crystal, up to r²SCAN+rVV10, in VASP (276 atoms): 677 s on 32 vCPUs (AMD EPYC).", "single points on a crystal, up to PBE0, in VASP (276 atoms): 3,692 s on 32 vCPUs (Intel Xeon).", "rev-vdW-DF2 single point on a molecule in its crystal's shape, in VASP (69 atoms): 208 s on 32 vCPUs (Intel Xeon).", "a search of a molecule's shapes, with the learned potential OrbMol-v2 (69 atoms): 211 s on 8 vCPUs (Intel Xeon).", "rev-vdW-DF2 relaxation of a molecule in VASP, 2 runs (69 atoms): 792 to 1,096 s each on 32 vCPUs (AMD EPYC).", "single points on a molecule, up to r²SCAN+rVV10, in VASP (69 atoms): 393 s on 32 vCPUs (AMD EPYC).", "single points on a molecule, up to PBE0, in VASP (69 atoms): 1,048 s on 32 vCPUs (AMD EPYC)."]}